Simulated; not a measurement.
{"formula": "C22H13F", "space_group": "P2_1", "property": "spin–orbit splittings at the band edges", "method": {"name": "r²SCAN with spin–orbit coupling", "program": "dft", "known_error": "In our tests on 11 semiconductors with no atom heavier than tellurium, r²SCAN's split-off energies were typically 5% under the measured ones (in Carrier and Wei, arXiv:cond-mat/0403409), while its gaps are usually too narrow, and its spin splittings have had only one test against measurement (Sakano et al., arXiv:1205.3005)."}, "notes": ["The bands, and so the gap, were made self-consistent with spin–orbit coupling, with no atom moved.", "Coordinates of k are in the reciprocal axes of the conventional cell.", "The remaining notes are on the crystal's structure and ground state.", "In a crystal of molecules, the gap in r²SCAN+rVV10 was typically 35 to 45% narrower than by G₀W₀ in our tests."], "values": {"r²SCAN_gap_without_the_coupling_eV": 2.54, "r²SCAN_gap_with_the_coupling_eV": 2.54, "valence_top_at": "near k = (0.5, 0.42, −0.25)", "conduction_bottom_at": "zone-boundary point k = (0, 0, 0.5)", "valence_spin_splitting_meV": 0, "conduction_spin_splitting_meV": 0, "conduction_spin_splitting_coefficient_α_eV_Å": "under 0.05"}, "structure": {"cell": {"a": 9.095, "b": 5.188, "c": 14.577, "beta": 104.55}, "sites": [["C", "2a", 0.0379, 0, 0.368], ["C", "2a", 0.0543, 0.6277, 0.2636], ["C", "2a", 0.065, 0.2617, 0.1575], ["C", "2a", 0.0831, 0.8145, 0.8975], ["C", "2a", 0.1006, 0.1594, 0.7836], ["C", "2a", 0.1091, 0.1779, 0.4379], ["C", "2a", 0.1261, 0.8009, 0.3407], ["C", "2a", 0.1248, 0.5101, 0.6726], ["C", "2a", 0.1307, 0.4226, 0.2296], ["C", "2a", 0.1463, 0.6738, 0.9809], ["C", "2a", 0.1636, 0.0263, 0.8716], ["C", "2a", 0.1939, 0.3275, 0.7423], ["C", "2a", 0.2179, 0.6887, 0.6413], ["C", "2a", 0.2621, 0.1647, 0.4812], ["C", "2a", 0.2799, 0.7509, 0.0422], ["C", "2a", 0.2824, 0.7917, 0.387], ["C", "2a", 0.2957, 0.1085, 0.9392], ["C", "2a", 0.349, 0.9699, 0.455], ["C", "2a", 0.3518, 0.9766, 0.0225], ["C", "2a", 0.3536, 0.305, 0.7653], ["C", "2a", 0.374, 0.6779, 0.672], ["C", "2a", 0.4426, 0.4774, 0.7315], ["H", "2a", 0.0434, 0.3304, 0.459], ["H", "2a", 0.0847, 0.5079, 0.9969], ["H", "2a", 0.1304, 0.104, 0.139], ["H", "2a", 0.1681, 0.8361, 0.5906], ["H", "2a", 0.3124, 0.3038, 0.5355], ["H", "2a", 0.3263, 0.642, 0.1065], ["H", "2a", 0.3534, 0.6448, 0.3687], ["H", "2a", 0.3501, 0.2864, 0.9279], ["H", "2a", 0.4068, 0.1446, 0.8083], ["H", "2a", 0.4505, 0.0516, 0.0736], ["H", "2a", 0.4428, 0.8183, 0.6469], ["H", "2a", 0.4698, 0.9575, 0.4878], ["H", "2a", 0.4349, 0.9564, 0.25], ["F", "2a", 0.2783, 0.3729, 0.2718]], "relaxed_in": "r²SCAN+rVV10", "starting_structure": "a measured one from the Crystallography Open Database"}, "ground_state": {"method": "r²SCAN+rVV10", "program": "dft", "energy_above_hull_meV_per_atom": 170, "magnetic_order": "none"}, "notes_on_the_results": {"notes": ["Without the coupling, neither edge is a threefold level that lies clear of the other bands, so no split-off energy is given.", "Spins at the valence edge: the band's two branches lie within 1 meV of each other. The edge lies 0.150 Å⁻¹ from the zone-boundary point k = (0.5, 0.5, 0), where time reversal makes them meet, and 4.5 meV higher than the band there. That is more than the splitting, so the edge has been moved by something else, and no linear coefficient describes it.", "Spins at the conduction edge: the band's two branches lie within 1 meV of each other. Near the zone-boundary point k = (0, 0, 0.5) they have no splitting that is linear in k, or one with a coefficient under 0.05 eV Å.", "The remaining notes are on the crystal's structure and ground state.", "Its volume ends 6% smaller than in the measured structure from which it began. The calculation leaves out thermal and zero-point expansion."]}, "run_times": {"this_property": ["r²SCAN single point, 2 runs (72 atoms): 10 s (18 k-points) and 22 s (60 k-points) on 16 vCPUs.", "r²SCAN single point with band energies, 3 runs (72 atoms, 18 k-points): from 15 s (bands at 23 k-points) to 43 s (bands at 37 k-points) on 16 vCPUs (AMD EPYC), summing to 79 s.", "r²SCAN+SOC single point with band energies (72 atoms, 18 k-points, with a search for the band edges over many further k-points): 1.9 min on 16 vCPUs (AMD EPYC).", "Together these used 60 vCPU-minutes."]}}